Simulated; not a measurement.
{"material": "amorphous SiO₂/largely crystalline HfO₂ with an oxide layer of 50% La and 50% U", "family": "dipole layers between amorphous silica and largely crystalline hafnia", "design": {"dopant": "U", "codopant": "La", "share": 50}, "added_cations_1e14_per_cm2": {"La": 3.63, "U": 3.63}, "method": "Learned potentials made this structure. NEP89 quenched the two films, and PET-MAD relaxed them, and then, with every mass set to 25 u, melted the middle of the stack at 5000 K, held it at 3200 K for 4.5 ps, cooled it to 1400 K in 9 ps and then to 100 K, and relaxed it. r²SCAN at 500 eV (PAW, Γ point, dipole correction) then relaxed it for up to 12 steps, towards 0.12 eV/Å. Atoms tagged 0 stayed where the potentials put them, and those tagged 2 moved as one body. The undoped stacks' and crystalline oxides' values were calculated beforehand in the DFT code, with the same PAW files. A threshold shift is the vacuum step of a blank, which is the same stack with a layer of HfO₂, less this stack's.", "check_against_measurements": "This method missed its check: for six elements, differences between mean shifts were 0.32 V off, where 0.25 was allowed and predicting no change gives 0.44. That supports a large change's direction, and not its size. The other quantities are unchecked. No measured shift was compared for U.", "limits": "There is no silicon channel, gate metal or fixed charge, and the layer was put at the interface by hand. The potentials have no explicit long-range electrostatics. PET-MAD's energies favour large dipoles more than r²SCAN's do, so it probably exaggerates differences between layers. The slab's free faces can set its gap. The melt's height is fixed by an assumed volume for each oxide, which the added thickness mostly repeats.", "note": "This is one small glass. Its step scatters from glass to glass by 0.6 to 1.2 V, depending on the layer, so only the mean of many is a prediction. A state's shares are as the DFT code divides it among the atoms, and another division would give other shares.", "zero_of_the_shifts": "The blank only adds HfO₂ to HfO₂, which should shift nothing, yet its vacuum step lies 0.26 ± 0.05 V from that of the stack with no layer, for an unknown cause. So the zero of these shifts is unsure by about that much, and those from the blank were mostly more negative than the measured ones.", "threshold_shift_of_all_cells_V": {"mean": -0.339, "standard_error": 0.064, "cells": 125, "mean_from_the_stack_with_no_layer": -0.081}, "r2SCAN": {"vacuum_step_hafnia_less_silica_eV": -1.32, "slab_gap_eV": 1.578, "highest_filled_state_shares": {"Si": 0.0, "O": 0.94, "Hf": 0.04, "U": 0.01, "La": 0.01}, "lowest_empty_state_shares": {"Si": 0.0, "O": 0.09, "Hf": 0.0, "U": 0.91, "La": 0.0}, "threshold_shift_V": 0.16, "largest_force_left_eV_per_angstrom": 0.104, "dopants": {"La": {"effective_coordination_number": 5.92, "oxygen_bond_angstrom": 2.474, "share_of_its_oxygens_on_Si": 0.33, "share_of_its_oxygens_on_Hf": 0.58}, "U": {"effective_coordination_number": 4.34, "oxygen_bond_angstrom": 2.017, "share_of_its_oxygens_on_Si": 0.22, "share_of_its_oxygens_on_Hf": 0.56}}, "Si_O_Si_bridges": 42, "oxygens_on_one_Si": 12, "O_O_bonds": 0}, "structure_from_the_learned_potentials": {"cell_angstrom": [10.5, 10.5, 30.0], "elements": "Si Si O O Si O Si O Si Si O O O O O O Si O O Si O O Si O O O O O Si O O O O Si O O Si Si O O Si O Si Si O O Si Si O O O O O O Si O O O O O O O Si O O Si O Si Si O O Si O O O O O O Hf O Hf O O O Hf O O O O O O O Hf O O Hf O O O Hf O Hf Hf Hf Hf O Hf O Hf Hf O Hf O O O O O Hf O O Hf Hf O O Hf Hf O O O O O O O O O Hf Hf O O O Hf O Hf Hf O U U O O O O O La O O O O O O La O O O O La U U O La O", "tags": "01010000111000011101111001001111111001100001110001010110001110011110111022211112211121111122122211112122122121122121211221212111121112221121111211111111111111111111111111", "positions_angstrom": [[4.026, 0.804, 5.983], [8.58, 7.329, 13.34], [7.85, 9.579, 5.136], [8.253, 6.498, 9.596], [6.425, 9.243, 5.894], [7.815, 1.216, 8.35], [9.622, 6.257, 5.812], [5.628, 2.714, 8.63], [3.508, 8.411, 12.29], [2.586, 2.713, 10.353], [0.729, 5.743, 11.527], [0.784, 2.546, 5.292], [5.471, 4.987, 5.343], [0.204, 5.222, 5.111], [9.85, 6.064, 7.43], [6.25, 7.69, 9.752], [6.736, 1.85, 9.488], [1.964, 10.039, 9.496], [6.724, 6.075, 7.404], [6.714, 6.295, 8.998], [10.23, 4.386, 9.472], [3.573, 3.931, 9.974], [0.126, 4.324, 11.033], [9.876, 7.841, 5.465], [8.093, 5.905, 5.302], [9.648, 8.357, 13.995], [2.8, 4.302, 5.231], [1.184, 4.244, 7.304], [7.799, 7.933, 10.31], [5.961, 0.73, 10.417], [1.535, 6.242, 9.101], [2.145, 2.067, 8.962], [7.193, 7.373, 14.232], [4.765, 4.059, 8.906], [5.769, 5.133, 9.559], [3.598, 0.368, 7.516], [8.024, 10.09, 8.26], [1.54, 6.837, 10.635], [2.293, 9.482, 12.159], [4.524, 2.376, 5.826], [1.084, 0.961, 5.595], [5.212, 10.276, 5.51], [9.383, 9.387, 5.706], [7.812, 3.43, 11.998], [6.976, 5.456, 15.935], [3.204, 1.708, 11.412], [1.238, 4.073, 5.692], [2.177, 0.593, 8.305], [4.113, 4.438, 7.484], [5.42, 3.032, 14.604], [6.049, 7.687, 5.496], [3.015, 7.161, 11.291], [2.629, 0.649, 5.114], [4.873, 0.995, 13.032], [7.162, 7.081, 15.9], [6.734, 9.429, 7.496], [9.28, 9.691, 7.312], [1.032, 0.646, 7.182], [7.562, 2.781, 10.52], [1.339, 3.276, 11.244], [4.132, 9.99, 15.901], [10.432, 10.447, 5.013], [4.257, 4.004, 5.926], [7.81, 2.334, 13.206], [8.272, 9.359, 9.691], [1.22, 9.691, 10.92], [0.074, 0.178, 11.384], [0.467, 5.274, 8.324], [5.662, 0.059, 11.895], [7.023, 10.398, 12.76], [0.648, 8.179, 10.651], [6.55, 6.152, 5.809], [5.414, 9.905, 24.175], [7.879, 8.485, 22.832], [2.864, 10.028, 24.288], [1.997, 0.72, 17.679], [4.396, 6.698, 19.931], [10.457, 1.242, 22.18], [10.471, 8.143, 15.96], [10.387, 10.056, 24.331], [9.715, 1.482, 23.978], [8.428, 7.858, 16.577], [0.127, 8.307, 22.274], [9.335, 4.533, 19.521], [9.482, 4.819, 23.845], [9.962, 2.437, 14.946], [0.447, 10.058, 15.464], [10.405, 1.807, 19.561], [7.58, 1.748, 18.992], [0.155, 4.966, 22.249], [2.975, 6.686, 24.216], [7.903, 4.634, 22.661], [5.652, 1.545, 20.133], [0.479, 3.145, 24.125], [8.348, 6.511, 24.306], [6.635, 10.09, 22.605], [1.808, 3.539, 20.533], [10.364, 5.812, 15.894], [3.446, 8.651, 18.183], [3.955, 0.129, 17.784], [5.443, 1.429, 22.369], [3.494, 8.54, 20.258], [4.118, 8.368, 23.726], [1.808, 3.141, 22.599], [1.873, 5.259, 16.453], [2.631, 8.395, 22.312], [1.52, 10.091, 22.682], [3.826, 5.643, 15.837], [4.17, 1.182, 23.979], [0.614, 3.702, 18.991], [1.498, 4.349, 14.456], [9.54, 8.161, 23.883], [0.288, 6.571, 24.187], [5.112, 8.558, 21.934], [2.709, 4.933, 22.371], [1.859, 7.375, 16.026], [5.696, 1.872, 24.987], [7.619, 4.554, 20.45], [0.227, 8.636, 17.961], [8.566, 3.091, 24.687], [6.844, 6.46, 22.788], [1.057, 1.54, 15.893], [7.954, 1.001, 23.257], [0.98, 5.613, 18.317], [4.238, 5.069, 23.88], [0.602, 10.406, 18.905], [7.381, 2.679, 21.286], [1.514, 1.302, 13.749], [1.853, 6.883, 20.56], [3.395, 3.146, 24.049], [1.676, 9.823, 20.485], [7.687, 6.485, 20.897], [2.974, 2.288, 15.495], [5.467, 6.898, 24.162], [2.648, 1.277, 22.457], [1.602, 6.595, 22.618], [10.055, 4.44, 14.524], [6.998, 0.067, 20.744], [5.927, 4.424, 24.667], [6.03, 4.438, 19.279], [3.814, 8.01, 15.924], [9.453, 3.778, 11.997], [8.755, 1.231, 20.619], [6.756, 2.938, 23.747], [9.708, 0.876, 17.245], [2.957, 2.537, 13.436], [6.4, 1.318, 14.56], [5.717, 7.668, 16.312], [3.799, 4.081, 12.824], [4.852, 1.878, 18.274], [3.847, 7.817, 13.78], [6.826, 4.628, 12.332], [9.589, 0.291, 13.386], [6.262, 10.06, 17.783], [5.306, 5.165, 22.119], [3.378, 4.514, 18.28], [4.37, 10.4, 19.902], [4.84, 9.168, 11.719], [4.288, 3.016, 20.73], [5.38, 3.895, 17.002], [8.152, 7.874, 11.867], [1.036, 3.317, 17.06], [9.129, 5.84, 13.442], [7.729, 10.472, 15.242], [5.397, 5.573, 13.778], [3.947, 4.834, 20.198], [7.961, 0.202, 17.504], [9.163, 10.041, 19.538], [10.245, 7.008, 19.669], [6.898, 1.97, 16.401]]}, "structure_after_r2SCAN": {"cell_angstrom": [10.5, 10.5, 30.0], "elements": "Si Si O O Si O Si O Si Si O O O O O O Si O O Si O O Si O O O O O Si O O O O Si O O Si Si O O Si O Si Si O O Si Si O O O O O O Si O O O O O O O Si O O Si O Si Si O O Si O O O O O O Hf O Hf O O O Hf O O O O O O O Hf O O Hf O O O Hf O Hf Hf Hf Hf O Hf O Hf Hf O Hf O O O O O Hf O O Hf Hf O O Hf Hf O O O O O O O O O Hf Hf O O O Hf O Hf Hf O U U O O O O O La O O O O O O La O O O O La U U O La O", "tags": "01010000111000011101111001001111111001100001110001010110001110011110111022211112211121111122122211112122122121122121211221212111121112221121111211111111111111111111111111", "positions_angstrom": [[4.026, 0.804, 5.983], [8.532, 7.43, 13.288], [7.85, 9.579, 5.136], [8.239, 6.506, 9.59], [6.425, 9.243, 5.894], [7.815, 1.216, 8.35], [9.622, 6.257, 5.812], [5.628, 2.714, 8.63], [3.456, 8.489, 12.213], [2.561, 2.745, 10.342], [0.674, 5.763, 11.529], [0.784, 2.546, 5.292], [5.471, 4.987, 5.343], [0.204, 5.222, 5.111], [9.85, 6.064, 7.43], [6.224, 7.692, 9.721], [6.747, 1.861, 9.453], [1.968, 10.01, 9.468], [6.724, 6.075, 7.404], [6.704, 6.292, 8.988], [10.19, 4.399, 9.459], [3.553, 3.948, 9.943], [0.087, 4.344, 11.013], [9.876, 7.841, 5.465], [8.093, 5.905, 5.302], [9.617, 8.457, 13.91], [2.8, 4.302, 5.231], [1.184, 4.244, 7.304], [7.77, 7.944, 10.268], [5.954, 0.737, 10.346], [1.528, 6.234, 9.114], [2.13, 2.056, 8.974], [7.152, 7.502, 14.189], [4.762, 4.056, 8.898], [5.763, 5.131, 9.555], [3.598, 0.368, 7.516], [8.024, 10.09, 8.26], [1.492, 6.853, 10.633], [2.226, 9.535, 12.126], [4.524, 2.376, 5.826], [1.084, 0.961, 5.595], [5.212, 10.276, 5.51], [9.383, 9.387, 5.706], [7.776, 3.445, 11.956], [6.958, 5.542, 15.818], [3.183, 1.786, 11.439], [1.238, 4.073, 5.692], [2.177, 0.593, 8.305], [4.113, 4.438, 7.484], [5.258, 3.08, 14.403], [6.049, 7.687, 5.496], [2.959, 7.191, 11.296], [2.629, 0.649, 5.114], [4.821, 0.959, 12.936], [7.147, 7.163, 15.84], [6.734, 9.429, 7.496], [9.28, 9.691, 7.312], [1.032, 0.646, 7.182], [7.579, 2.787, 10.482], [1.309, 3.315, 11.215], [4.277, 10.211, 15.696], [10.432, 10.447, 5.013], [4.257, 4.004, 5.926], [7.688, 2.325, 13.141], [8.261, 9.37, 9.686], [1.17, 9.709, 10.866], [0.029, 0.223, 11.276], [0.467, 5.274, 8.324], [5.631, 0.04, 11.782], [6.96, 10.38, 12.691], [0.595, 8.192, 10.632], [6.55, 6.152, 5.809], [5.214, 10.235, 23.934], [7.68, 8.816, 22.592], [2.664, 10.359, 24.048], [1.889, 0.91, 17.492], [4.211, 6.995, 19.737], [10.26, 1.589, 21.941], [10.478, 8.292, 15.846], [10.187, 10.387, 24.09], [9.516, 1.812, 23.738], [8.448, 7.874, 16.524], [-0.08, 8.63, 22.03], [9.086, 4.846, 19.252], [9.282, 5.15, 23.605], [9.859, 2.604, 14.793], [0.384, 10.237, 15.31], [10.228, 2.097, 19.348], [7.454, 2.008, 18.736], [-0.06, 5.298, 21.995], [2.775, 7.016, 23.975], [7.704, 4.964, 22.421], [5.476, 1.874, 19.91], [0.279, 3.475, 23.884], [8.148, 6.842, 24.065], [6.435, 10.42, 22.364], [1.609, 3.878, 20.272], [10.428, 6.029, 15.641], [3.424, 8.928, 17.948], [3.861, 0.416, 17.545], [5.243, 1.76, 22.129], [3.345, 8.867, 20.045], [3.919, 8.698, 23.486], [1.608, 3.471, 22.358], [1.873, 5.472, 16.298], [2.431, 8.726, 22.072], [1.32, 10.422, 22.441], [3.832, 5.804, 15.584], [3.97, 1.512, 23.738], [0.37, 4.0, 18.753], [1.53, 4.41, 14.326], [9.341, 8.491, 23.642], [0.088, 6.902, 23.946], [4.909, 8.894, 21.684], [2.509, 5.264, 22.131], [1.905, 7.587, 15.947], [5.496, 2.202, 24.746], [7.403, 4.89, 20.223], [0.126, 8.917, 17.812], [8.366, 3.422, 24.446], [6.645, 6.79, 22.548], [0.951, 1.736, 15.732], [7.754, 1.332, 23.017], [0.806, 5.879, 18.116], [4.038, 5.399, 23.64], [0.459, 10.71, 18.725], [7.193, 3.001, 21.022], [1.454, 1.529, 13.656], [1.671, 7.213, 20.326], [3.195, 3.476, 23.809], [1.538, 10.16, 20.286], [7.484, 6.816, 20.656], [2.946, 2.386, 15.462], [5.267, 7.228, 23.922], [2.449, 1.608, 22.217], [1.402, 6.926, 22.377], [10.07, 4.572, 14.362], [6.816, 0.396, 20.512], [5.727, 4.755, 24.426], [5.799, 4.724, 19.067], [3.867, 8.212, 15.828], [9.425, 3.795, 12.008], [8.585, 1.541, 20.419], [6.556, 3.269, 23.507], [9.593, 1.078, 17.062], [2.984, 2.715, 13.414], [6.24, 1.304, 14.444], [5.726, 7.768, 16.323], [3.713, 4.266, 12.651], [4.731, 2.161, 18.043], [3.883, 7.976, 13.703], [6.812, 4.664, 12.245], [9.551, 0.401, 13.28], [6.159, 10.291, 17.7], [5.113, 5.469, 21.88], [3.214, 4.837, 17.992], [4.192, 10.736, 19.675], [4.77, 9.193, 11.553], [4.072, 3.34, 20.492], [5.283, 4.114, 16.777], [8.067, 7.942, 11.829], [0.895, 3.547, 16.874], [9.045, 5.932, 13.332], [7.646, 10.522, 15.173], [5.344, 5.724, 13.56], [3.723, 5.146, 19.956], [7.854, 0.399, 17.368], [9.014, 10.318, 19.381], [10.018, 7.298, 19.444], [6.791, 2.079, 16.192]]}, "run_times": ["melt and quench of 2 cells with the learned potential PET-MAD, 64 runs (170 atoms): 2,102 to 7,234 s each on 4 vCPUs (AMD EPYC, Intel Xeon).", "r²SCAN relaxation, 128 runs (170 atoms): 391 to 4,549 s each on 16 vCPUs (AMD EPYC, Intel Xeon).", "HSE06 single point, 4 runs (170 atoms): 601 to 2,364 s each on 16 vCPUs (AMD EPYC, Intel Xeon)."]}